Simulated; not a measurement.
{"formula": "Sc8P3Te3S", "space_group": "R-3m", "property": "Bader charges", "method": {"name": "r²SCAN, with Bader's analysis of the density", "program": "our DFT code", "known_error": "In our tests on over 100 crystals, our DFT code's and VASP's mean charges of an element differed by 0.01 e in the median, and by about 0.3 e at most, in perchlorates, where our DFT code's match a calculation with all the electrons."}, "notes": ["Sites are numbered by element in the order of the structure's list, and are given only where an element's atoms differ by 0.05 e or more.", "A Bader charge is not an oxidation state: in a salt it's usually smaller, and in an alloy it also counts how the atoms share the space.", "Our own script averages the atoms' charges, and gives any maximum of the density on a bond between two like atoms of a non-metal or metalloid to those atoms.", "Electrons between the atoms, as in an electride, count as an atom's unless the density has a maximum there.", "The values leave out spin–orbit coupling."], "values": {"mean_charges_e": {"Sc": 1.53, "P": -2.13, "Te": -1.42, "S": -1.62}, "charges_of_unlike_sites_e": {"Sc1": 1.62, "Sc2": 1.51}, "mean_basin_volumes_Å3": {"Sc": 13.3, "P": 30.2, "Te": 37.7, "S": 25.9}}, "structure": {"cell": {"a": 7.681, "c": 19.747}, "sites": [["Sc", "6c", 0, 0, 0.2339], ["Sc", "18h", 0.1644, 0.8356, 0.0968], ["P", "9d", 0.5, 0, 0.5], ["Te", "9e", 0.5, 0, 0], ["S", "3b", 0, 0, 0.5]], "relaxed_in": "r²SCAN", "starting_structure": "a calculated one from the Alexandria database"}, "ground_state": {"method": "r²SCAN", "program": "our DFT code", "energy_above_hull_meV_per_atom": 81, "magnetic_order": "none"}, "run_times": {"this_property": ["Our DFT code, r²SCAN single point with Bader charges (15 atoms, 320 k-points): 12 s on 16 vCPUs (AMD EPYC)."]}}